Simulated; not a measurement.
{"formula": "InCmCl6", "space_group": "C2", "property": "refractive index and optical absorption", "method": {"name": "r²SCAN+rVV10 by independent particles, moved to HSE06's gap, without excitons, local fields, phonons or spin–orbit coupling", "program": "dft", "known_error": "We have no test on magnets, and in our tests on 54 other crystals with direct gaps over 1.2 eV, it missed the refractive index measured below the gap by 3% on average."}, "notes": ["In a magnet one shift for all transitions is crude, and those within an ion's own shell, which colour many such crystals, are missing. Local fields would lower the index and the absorption most for light polarised perpendicular to its layers. In our tests on four layered semiconductors, that index less the one within the layers was 0.2 to 0.6 too high, so a large birefringence may be half the real one, and a small one many times too small or of the wrong sign. If p, d or f levels of Cm form a band edge, spin–orbit coupling mixes them, which can brighten a weak or forbidden transition, though not one that parity forbids, and can shrink the spread between polarisations. r²SCAN+rVV10 misplaces the f levels of Cm, so the transitions from or to them are unreliable.", "Spin–orbit coupling, which is left out, narrows the band gap by an estimated 0.30 eV, and may move the onsets by as much.", "The onsets share the error of HSE06's gap. We have no test on such magnets, and in our tests on four magnetic dioxides of actinides HSE06 missed the measured gap by 0.3 eV on average.", "The remaining notes are on the crystal's structure and ground state.", "Nearly all the compounds of Cm from which the hull is built are copies of like elements' compounds, so a missing competing phase is likelier than usual.", "The gap of a halide in r²SCAN+rVV10 is typically 25 to 35% too narrow, by our tests.", "With spin–orbit coupling a gap in r²SCAN+rVV10 is usually too narrow, so it needn't be nearer the real one than the gap without.", "r²SCAN+rVV10 can choose the wrong magnetic order, or give one to a crystal that really has none."], "caution": "The crystal's structure or ground state is in some doubt; see the notes after the results.", "structure": {"cell": {"a": 6.726, "b": 11.645, "c": 6.295, "beta": 110.82}, "sites": [["In", "2a", 0, 0, 0], ["Cm", "2a", 0, 0.3317, 0], ["Cl", "4c", 0.228, 0.1555, 0.2536], ["Cl", "4c", 0.2288, 0.9968, 0.7577], ["Cl", "4c", 0.2419, 0.847, 0.2486]], "relaxed_in": "r²SCAN+rVV10", "starting_structure": "a guess, made by putting other elements into another crystal's structure, with its cell estimated from like compounds, by learned potentials and a fit to DFT's volumes"}, "values": {"refractive_index_at_long_wavelengths": 1.8, "electronic_permittivity": 3.24, "refractive_index_at_589_nm": 1.83, "refractive_index_at_589_nm_by_polarisation": {"perpendicular to the ab plane": 1.81, "along a": 1.85, "along b": 1.85}, "birefringence_at_long_wavelengths": 0.036, "birefringence_at_589_nm": 0.04, "abbe_number": 34, "onset_of_direct_absorption_at_1_per_μm_eV": 4.87, "onset_above_band_gap_eV": 0.24, "onset_of_direct_absorption_at_10_per_μm_eV": 5.33, "direct_absorption_at_589_nm_per_μm": 0, "efficiency_of_an_ideal_solar_cell_0.5_μm_thick_by_direct_absorption_percent": 0.0}, "ground_state": {"method": "r²SCAN+rVV10", "program": "dft", "energy_above_hull_meV_per_atom": 68, "magnetic_order": "ferromagnetic", "kind_of_order_is_decided_in_this_method": false}, "notes_on_the_results": {"notes": ["Every transition is moved up by 0.98 eV, which makes the least direct gap 4.64 eV, as in HSE06. That is also its band gap.", "The transition across r²SCAN+rVV10's least direct gap, at Γ, is weak: its Kane energy 2|p|²/m is 0.31 eV, as a mean over polarisations. The first transition at that point whose mean Kane energy is 1 eV or more lies 0.21 eV higher.", "Some polarisation reaches 1 per μm at 4.86 eV, and at 4.97 eV all of them do, a spread of 0.11 eV. The first polarisation lies along b and the last at 33° from c, 90° apart.", "Up to 12 eV, the mean ε₂, smoothed by 0.1 eV, has peaks of 1.8 at 5.8 eV, 2.6 at 6.9 eV, 3.5 at 7.9 eV and 5.0 at 9.9 eV.", "The remaining notes are on the crystal's structure and ground state.", "The magnetic order is undecided, since the lowest states are too close to rank with confidence.", "The gap depends on the order: in r²SCAN+rVV10 and on the same k-points, another state, with opposed spins and no net moment, has a gap that is 0.08 eV wider."]}, "run_times": {"this_property": ["HSE06 single point with band energies (8 atoms, 3×3×3 k-mesh, bands at 7 k-points, spin-polarised): 2.3 min on 16 vCPUs (Intel Xeon).", "r²SCAN+rVV10 single point with independent-particle optics, 2 runs (8 atoms, 192 k-points, spin-polarised): 74 s (1 k-point for the optics, 33 empty bands) and 4.7 min (54 empty bands, k·p interpolation between the k-points) on 16 vCPUs (Intel Xeon).", "Together these used 2.2 vCPU-hours."]}}